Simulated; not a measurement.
{"material": "amorphous Ge₀.₇Zr₀.₃O₂ on monolayer WS₂", "family": "amorphous insulators on monolayer channels", "design": {"channel": "WS2", "host": "Ge", "guest": "Zr", "share": 0.3, "nitrogen": 0}, "what": "one cell of amorphous Ge₀.₇Zr₀.₃O₂", "formula": "Zr11Ge26O74", "method": "Quenched from the melt with the learned potential PET-MAD, which also gave the vibrations, and relaxed with its cell in r²SCAN (our DFT code). The gap with vibrations is from one snapshot, so its difference from the gap at rest is noisy. A gap is at Γ. It passes over one filled level for every 20 anions, and up to as many empty ones that are spread over fewer than ten atoms. The optical permittivity is from r²SCAN in VASP.", "check_against_measurements": {"summary": "This method failed its check, against 20 barriers for holes by photoemission on MoS₂ and WS₂ of one or more layers. A change of insulator was 1.31 eV off (root mean square), where 0.5 was allowed and predicting no change gives 1.28. The values were 1.0 eV off, and the worst, one each of TiO₂ and ZnO, 2.5 eV. Three changes of channel on silica were 0.95 eV off, against 0.57. Six conduction edges by internal photoemission were from 0.4 eV too low to 1.4 eV too high. These figures are from before hydrogen was tethered to the anions in the melt. The channel's gap, which the barrier for electrons subtracts, is unchecked, as are the density, the permittivity and the bonds.", "properties": {}}, "caveats": ["By our own rule, a cell is partly crystallised if its cations' strongest Bragg peak is over half a perfect crystal's. Glassy ones have 0.15 to 0.4 of it, and some lie between.", "The hybrid's gaps of these glasses can miss those of real films by about 2 eV either way. Silica's is 9.9 eV against a measured 8.9 (Afanas'ev and Stesmans, 2000)."], "quench_ps": 14.4, "partly_crystallised": false, "density_g_cm3": 3.686, "optical_permittivity_zz": 2.757, "gap_ev": {"r2scan": 3.477, "hse06": 4.608, "dielectric_dependent_pbe0": 6.498, "dielectric_dependent_pbe0_with_vibrations": 6.54}, "cations": {"Ge": {"anions_around": 4.115, "median_bond_angstrom": 1.754}, "Zr": {"anions_around": 6.091, "median_bond_angstrom": 2.141}}, "largest_force_left_ev_angstrom": 0.036, "structure_from_learned_potential": {"lattice_angstrom": [[12.23, 0.0, 0.0], [0.0, 12.23, 0.0], [0.0, 0.0, 12.23]], "sites_fractional": [["O", 0.7565, 0.5336, 0.8976], ["Ge", 0.8085, 0.5236, 0.5583], ["O", 0.7862, 0.9614, 0.9894], ["O", 0.8651, 0.7312, 0.1347], ["Ge", 0.8567, 0.7523, 0.803], ["O", 0.0531, 0.2208, 0.6799], ["Ge", 0.7008, 0.2668, 0.8336], ["O", 0.0621, 0.8345, 0.1804], ["O", 0.8512, 0.6591, 0.5426], ["Ge", 0.1075, 0.1421, 0.5659], ["O", 0.0639, 0.159, 0.1602], ["O", 0.5575, 0.8533, 0.4088], ["O", 0.2441, 0.849, 0.4655], ["Zr", 0.7872, 0.1126, 0.2277], ["O", 0.2862, 0.2455, 0.0509], ["O", 0.5991, 0.7036, 0.0308], ["O", 0.7793, 0.762, 0.9243], ["Zr", 0.5746, 0.5935, 0.1918], ["Ge", 0.3373, 0.9664, 0.1334], ["O", 0.7868, 0.0861, 0.3878], ["O", 0.3486, 0.0388, 0.6719], ["Ge", 0.8731, 0.1135, 0.493], ["Ge", 0.0799, 0.6201, 0.8956], ["O", 0.879, 0.9857, 0.5619], ["Zr", 0.9076, 0.4676, 0.8323], ["O", 0.5841, 0.9172, 0.0307], ["O", 0.9022, 0.0808, 0.7751], ["O", 0.2076, 0.0113, 0.08], ["Ge", 0.9132, 0.2057, 0.7084], ["Ge", 0.7402, 0.4386, 0.0094], ["O", 0.7246, 0.9365, 0.7378], ["O", 0.7503, 0.6923, 0.7298], ["O", 0.4605, 0.4102, 0.6184], ["O", 0.4623, 0.6175, 0.5414], ["O", 0.0877, 0.4639, 0.4156], ["Zr", 0.0164, 0.6886, 0.1735], ["O", 0.6907, 0.9298, 0.2182], ["Zr", 0.7421, 0.8122, 0.0843], ["O", 0.8264, 0.2071, 0.5947], ["Ge", 0.4236, 0.5893, 0.4065], ["O", 0.3816, 0.7083, 0.3449], ["Ge", 0.1172, 0.9065, 0.4786], ["Ge", 0.8575, 0.9676, 0.7005], ["O", 0.8487, 0.2982, 0.8043], ["O", 0.8474, 0.1782, 0.0609], ["O", 0.3616, 0.8728, 0.0032], ["O", 0.4633, 0.902, 0.2112], ["Zr", 0.3817, 0.874, 0.3726], ["Ge", 0.496, 0.2834, 0.6704], ["O", 0.6326, 0.1227, 0.174], ["O", 0.2042, 0.3629, 0.2345], ["O", 0.8784, 0.4012, 0.0052], ["O", 0.0897, 0.317, 0.0236], ["Ge", 0.2825, 0.7513, 0.9587], ["O", 0.1829, 0.5883, 0.2436], ["O", 0.2481, 0.4895, 0.0414], ["O", 0.6331, 0.3023, 0.7143], ["O", 0.1112, 0.9999, 0.5908], ["O", 0.0047, 0.1672, 0.4669], ["O", 0.856, 0.4519, 0.442], ["O", 0.567, 0.8156, 0.8493], ["O", 0.6636, 0.7259, 0.2327], ["O", 0.3226, 0.4845, 0.4006], ["Ge", 0.3622, 0.108, 0.5475], ["O", 0.8049, 0.8245, 0.385], ["O", 0.2656, 0.9333, 0.2542], ["Ge", 0.4976, 0.8021, 0.9757], ["Ge", 0.9594, 0.4897, 0.3531], ["Ge", 0.8971, 0.0476, 0.0237], ["O", 0.8706, 0.4766, 0.6779], ["O", 0.3904, 0.0236, 0.4406], ["O", 0.2553, 0.1012, 0.8702], ["O", 0.9349, 0.8563, 0.7496], ["O", 0.4312, 0.0698, 0.1028], ["O", 0.0207, 0.0572, 0.9591], ["Ge", 0.6706, 0.8347, 0.3314], ["Zr", 0.0878, 0.9963, 0.2101], ["Ge", 0.9048, 0.7391, 0.4393], ["Zr", 0.6438, 0.661, 0.8467], ["O", 0.6687, 0.5053, 0.5557], ["O", 0.6779, 0.4886, 0.1236], ["O", 0.0738, 0.985, 0.3672], ["O", 0.9526, 0.6464, 0.8249], ["O", 0.6567, 0.3408, 0.9467], ["O", 0.0703, 0.4866, 0.8455], ["O", 0.9544, 0.6412, 0.3372], ["O", 0.4157, 0.2408, 0.7803], ["O", 0.2384, 0.187, 0.532], ["O", 0.0194, 0.8005, 0.4933], ["Ge", 0.2809, 0.5919, 0.1361], ["Ge", 0.5542, 0.006, 0.1539], ["Ge", 0.2014, 0.4697, 0.33], ["Zr", 0.641, 0.9833, 0.8695], ["O", 0.1798, 0.7203, 0.8635], ["O", 0.4069, 0.6916, 0.9268], ["O", 0.4897, 0.0325, 0.8489], ["O", 0.4772, 0.1946, 0.5605], ["O", 0.234, 0.7182, 0.0879], ["O", 0.9671, 0.452, 0.2177], ["Ge", 0.5414, 0.527, 0.6177], ["Ge", 0.2137, 0.358, 0.0889], ["O", 0.5405, 0.5402, 0.3378], ["O", 0.5547, 0.5725, 0.751], ["Ge", 0.3763, 0.1018, 0.7979], ["O", 0.0434, 0.6195, 0.0302], ["Zr", 0.1622, 0.1461, 0.9942], ["Zr", 0.9557, 0.2934, 0.1351], ["O", 0.9103, 0.0018, 0.1654], ["O", 0.8574, 0.2538, 0.2566], ["O", 0.6974, 0.1328, 0.8655], ["O", 0.4196, 0.5855, 0.1481]]}, "structure_after_r2scan": {"lattice_angstrom": [[11.891, 0.182, 0.009], [0.182, 12.345, -0.102], [0.009, -0.102, 12.514]], "sites_fractional": [["O", 0.7555, 0.5314, 0.8949], ["Ge", 0.8126, 0.5267, 0.5603], ["O", 0.7867, 0.965, 0.9851], ["O", 0.8712, 0.7335, 0.1309], ["Ge", 0.8618, 0.748, 0.8033], ["O", 0.045, 0.2199, 0.672], ["Ge", 0.6931, 0.266, 0.833], ["O", 0.0661, 0.8335, 0.1827], ["O", 0.8407, 0.6629, 0.5348], ["Ge", 0.099, 0.1394, 0.5607], ["O", 0.0605, 0.158, 0.1649], ["O", 0.5638, 0.8636, 0.4035], ["O", 0.2483, 0.8538, 0.4618], ["Zr", 0.7797, 0.116, 0.2307], ["O", 0.2926, 0.2395, 0.0562], ["O", 0.6073, 0.7096, 0.0325], ["O", 0.7829, 0.7651, 0.9217], ["Zr", 0.5864, 0.5992, 0.1931], ["Ge", 0.3307, 0.9621, 0.1327], ["O", 0.7766, 0.0795, 0.3856], ["O", 0.3412, 0.0492, 0.6686], ["Ge", 0.8601, 0.1019, 0.4935], ["Ge", 0.0825, 0.6065, 0.9061], ["O", 0.8691, 0.9742, 0.5578], ["Zr", 0.9096, 0.4608, 0.8276], ["O", 0.5833, 0.9221, 0.0292], ["O", 0.9067, 0.0715, 0.7651], ["O", 0.1968, 0.0028, 0.0777], ["Ge", 0.9044, 0.1972, 0.7041], ["Ge", 0.7395, 0.4378, 0.0026], ["O", 0.7211, 0.9344, 0.7381], ["O", 0.7535, 0.6864, 0.7328], ["O", 0.4522, 0.4191, 0.6236], ["O", 0.4703, 0.6239, 0.5406], ["O", 0.0982, 0.4669, 0.4144], ["Zr", 0.0238, 0.689, 0.1766], ["O", 0.6931, 0.9346, 0.2131], ["Zr", 0.7477, 0.8174, 0.0793], ["O", 0.8095, 0.1919, 0.5971], ["Ge", 0.4376, 0.5997, 0.4064], ["O", 0.3921, 0.716, 0.3444], ["Ge", 0.1133, 0.9041, 0.4762], ["Ge", 0.8563, 0.9595, 0.6952], ["O", 0.843, 0.2956, 0.7971], ["O", 0.8324, 0.182, 0.0696], ["O", 0.3576, 0.8663, 0.0069], ["O", 0.4629, 0.9014, 0.2076], ["Zr", 0.3853, 0.8815, 0.3699], ["Ge", 0.4851, 0.2905, 0.6701], ["O", 0.6206, 0.1255, 0.1788], ["O", 0.23, 0.3664, 0.2398], ["O", 0.8799, 0.3939, 0.0005], ["O", 0.0917, 0.3188, 0.0411], ["Ge", 0.2863, 0.7411, 0.9634], ["O", 0.1876, 0.5872, 0.2447], ["O", 0.2576, 0.4815, 0.0465], ["O", 0.6244, 0.3018, 0.7167], ["O", 0.1059, 0.9988, 0.5852], ["O", 0.9909, 0.16, 0.4659], ["O", 0.8635, 0.4548, 0.4458], ["O", 0.5651, 0.8194, 0.8524], ["O", 0.6704, 0.734, 0.2281], ["O", 0.3381, 0.4952, 0.4007], ["Ge", 0.3596, 0.1127, 0.5458], ["O", 0.8148, 0.828, 0.376], ["O", 0.2616, 0.9425, 0.2561], ["Ge", 0.501, 0.8046, 0.9788], ["Ge", 0.965, 0.4888, 0.3544], ["Ge", 0.89, 0.0565, 0.0241], ["O", 0.8815, 0.482, 0.6756], ["O", 0.3943, 0.0279, 0.4413], ["O", 0.248, 0.1077, 0.8709], ["O", 0.9369, 0.8473, 0.7423], ["O", 0.4212, 0.0655, 0.101], ["O", 0.0117, 0.0809, 0.9573], ["Ge", 0.6774, 0.8422, 0.324], ["Zr", 0.0819, 0.9952, 0.2143], ["Ge", 0.9067, 0.7368, 0.4375], ["Zr", 0.6423, 0.6631, 0.8457], ["O", 0.672, 0.496, 0.5653], ["O", 0.6856, 0.4903, 0.1194], ["O", 0.0599, 0.9758, 0.3668], ["O", 0.9568, 0.6397, 0.8321], ["O", 0.65, 0.3445, 0.9431], ["O", 0.0736, 0.475, 0.8533], ["O", 0.9569, 0.6383, 0.335], ["O", 0.4017, 0.2478, 0.7755], ["O", 0.2294, 0.1859, 0.5227], ["O", 0.0255, 0.7916, 0.4926], ["Ge", 0.2866, 0.5854, 0.1376], ["Ge", 0.55, 0.0073, 0.1522], ["Ge", 0.2154, 0.4734, 0.3321], ["Zr", 0.6386, 0.9854, 0.868], ["O", 0.1826, 0.7045, 0.8724], ["O", 0.4182, 0.6872, 0.9324], ["O", 0.4848, 0.04, 0.8437], ["O", 0.4706, 0.2032, 0.5605], ["O", 0.2382, 0.711, 0.0906], ["O", 0.969, 0.4423, 0.2244], ["Ge", 0.5401, 0.5295, 0.6208], ["Ge", 0.2219, 0.3546, 0.0983], ["O", 0.5601, 0.5526, 0.3386], ["O", 0.5502, 0.5798, 0.7501], ["Ge", 0.3677, 0.1101, 0.7937], ["O", 0.0474, 0.6098, 0.0383], ["Zr", 0.1629, 0.1464, 0.0026], ["Zr", 0.9488, 0.2926, 0.1389], ["O", 0.9071, 0.0034, 0.1595], ["O", 0.8524, 0.2524, 0.2615], ["O", 0.6982, 0.1333, 0.8643], ["O", 0.4284, 0.5835, 0.1531]]}, "run_times": ["r²SCAN and HSE06 on the channel in our DFT code, 2 runs (3 to 12 atoms): 22 to 28 s each on 16 vCPUs (AMD EPYC, Intel Xeon).", "melt, quench and vibrations of the glass with PET-MAD, 6 runs (111 atoms): 2,036 to 2,471 s each on 4 vCPUs (AMD EPYC).", "r²SCAN relaxation of the glass in our DFT code, 6 runs (111 atoms): 193 to 718 s each on 16 vCPUs (AMD EPYC, Intel Xeon).", "levels of the glass in our DFT code, once with HSE06 and twice with dielectric-dependent PBE0, 6 runs (111 atoms): 294 to 1,999 s each on 16 vCPUs (AMD EPYC, Intel Xeon).", "melt and quench of the film with PET-MAD, 16 runs (132 atoms): 1,070 to 3,386 s each on 4 vCPUs (AMD EPYC, Intel Xeon).", "relaxation of the sheet on the film with PET-MAD and D3, 16 runs (168 atoms): 428 to 633 s each on 4 vCPUs (AMD EPYC).", "r²SCAN+rVV10 relaxation of the stack in our DFT code, 16 runs (168 atoms): 68 to 297 s each on 16 vCPUs (AMD EPYC, Intel Xeon)."]}